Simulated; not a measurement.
{"formula": "Ca3AuSn3Ge2", "space_group": "P-62m", "property": "Bader charges", "method": {"name": "r²SCAN, with Bader's analysis of the density", "program": "our DFT code", "known_error": "In our tests on over 100 crystals, our DFT code's and VASP's mean charges of an element differed by 0.01 e in the median, and by about 0.3 e at most, in perchlorates, where our DFT code's match a calculation with all the electrons."}, "notes": ["A Bader charge is not an oxidation state: in a salt it's usually smaller, and in an alloy it also counts how the atoms share the space.", "Our own script averages the atoms' charges, and gives any maximum of the density on a bond between two like atoms of a non-metal or metalloid to those atoms.", "Electrons between the atoms, as in an electride, count as an atom's unless the density has a maximum there.", "The values leave out spin–orbit coupling."], "structure": {"cell": {"a": 7.598, "c": 4.433}, "sites": [["Ca", "3f", 0.4054, 0, 0], ["Au", "1a", 0, 0, 0], ["Sn", "3g", 0.7467, 0, 0.5], ["Ge", "2d", "1/3", "2/3", 0.5]], "relaxed_in": "r²SCAN", "starting_structure": "a calculated one from the Alexandria database"}, "values": {"mean_charges_e": {"Ca": 1.39, "Au": -1.1, "Sn": -0.19, "Ge": -1.24}, "mean_basin_volumes_Å3": {"Ca": 14.7, "Au": 26.8, "Sn": 28.9, "Ge": 32.0}}, "ground_state": {"method": "r²SCAN", "program": "our DFT code", "energy_above_hull_meV_per_atom": 69, "magnetic_order": "none"}, "run_times": {"this_property": ["Our DFT code, r²SCAN single point with Bader charges (9 atoms, 539 k-points): 32 s on 4 vCPUs (AMD EPYC)."]}}